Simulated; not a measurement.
{"material": "amorphous Al₀.₅Ti₀.₅O₁.₅N₀.₁₇ on 4H-SiC", "family": "amorphous insulators on GaN and silicon carbide", "design": {"channel": "4H-SiC", "host": "Ti", "guest": "Al", "share": 0.5, "nitrogen": 0.1}, "what": "one periodic stack of amorphous Al₀.₅Ti₀.₅O₁.₅N₀.₁₇ and 4H-SiC(0001), with two interfaces", "formula": "Al20Ti20C120H24N8O70Si120", "method": "Quenched from the melt with the learned potential PET-MAD, and partly relaxed in r²SCAN with the channel's inner planes held. The barriers use this stack's line-up, HSE06 edges for the channel, and dielectric-dependent PBE0 edges for the vibrating glass. The channel is two mirrored halves, whose backs are capped with hydrogen and face each other across a gap.", "check_against_measurements": {"summary": "Barriers for holes were compared with 18 photoemission values from three groups, mostly of simple oxides on GaN. A change of insulator within one group's values was 0.63 eV off, against 1.03 eV for predicting no change, but among the metal oxides alone it was hardly better than predicting no change. Barriers for electrons failed the same check (1.6 eV off, no better than no change), and oxynitrides, the interface's own dipole and the other properties are unchecked.", "properties": {"barrier for holes": {"bar": "missed, with an error in a change of 0.63 eV, where 0.5 was allowed and predicting no change gives 1.03", "least_change_taken_as_resolved": "0.65 eV"}}, "failed": {"barrier for electrons": "an error in a change of 1.63 eV, against a bar of 0.50 and 1.60 for predicting no change"}}, "known_limit": "Against 12 measured cases on GaN and SiC, ten of this method's conduction edges were within about 0.8 eV, as often high as low. MgO's was about 3 eV too low, and that of an oxide of Al and Ti 1.5 eV too high. So a change in the barrier for electrons between insulators was no better than predicting none.", "caveats": ["By our own rule, a cell is partly crystallised if its cations' strongest Bragg peak is over half a perfect crystal's. Glassy ones have 0.15 to 0.4 of it, and some lie between.", "The hybrid's gaps of these glasses can miss those of real films by about 2 eV either way. Silica's is 9.9 eV against a measured 8.9 (Afanas'ev and Stesmans, 2000), and MgO's barriers on GaN are 2.3 eV for holes and 0.1 for electrons, against a measured 1.2 and 2.8 (Supardan and colleagues, 2019)."], "why_null": "On GaN, this method put the conduction edge about 3 eV too low for MgO, and 1.5 eV too high for an oxide of Al and Ti, so it gives no barrier for electrons for insulators like those.", "against_photoemission": "This very pair wasn't compared. In the check's Al₂O₃ on 4H-SiC, the insulator's conduction edge over the channel's valence edge is 0.82 eV below one group's measured value, and the barrier for holes is 0.71 eV above one group's measured value. In the check's Al₂Hf₂O₇ on 4H-SiC, the insulator's conduction edge over the channel's valence edge is 0.24 eV below one group's measured value, and the barrier for holes is 1.01 eV above one group's measured value. Nitrogen moves the valence edge, and this design may miss by another amount.", "quench_ps": 13.8, "partly_crystallised": false, "strongest_bragg_peak_of_the_cations": 0.272, "barriers_ev": {"electrons": null, "holes": 1.963}, "r2scan_gap_at_one_k_point_ev": 1.723, "largest_force_left_ev_angstrom": 0.097, "structure_from_learned_potential": {"lattice_angstrom": [[9.228, 5.328, 0.0], [-9.228, 5.328, 0.0], [0.0, 0.0, 44.444]], "sites_fractional": [["Si", 0.9987, 0.497, 0.6175], ["Si", 0.1698, 0.8368, 0.6177], ["Si", 0.9993, 0.0042, 0.6189], ["Si", 0.1709, 0.3359, 0.6152], ["Si", 0.3347, 0.6715, 0.6163], ["Si", 0.3309, 0.1643, 0.6177], ["Si", 0.5041, 0.5022, 0.6159], ["Si", 0.6709, 0.8374, 0.617], ["Si", 0.5003, 0.9998, 0.6171], ["Si", 0.668, 0.3365, 0.617], ["Si", 0.8326, 0.667, 0.6172], ["Si", 0.8323, 0.168, 0.6142], ["C", 0.1658, 0.6675, 0.6034], ["C", 0.3353, 0.0005, 0.6024], ["C", 0.1662, 0.1673, 0.6025], ["C", 0.3363, 0.5039, 0.6024], ["C", 0.5023, 0.835, 0.6025], ["C", 0.4996, 0.333, 0.6031], ["C", 0.6683, 0.6695, 0.6023], ["C", 0.835, 0.0019, 0.602], ["C", 0.6645, 0.1684, 0.6022], ["C", 0.8345, 0.5017, 0.6025], ["C", 0.0008, 0.8363, 0.6043], ["C", 0.0026, 0.3339, 0.6019], ["Si", 0.1662, 0.667, 0.5605], ["Si", 0.3338, 0.0001, 0.5602], ["Si", 0.166, 0.1662, 0.5602], ["Si", 0.334, 0.5008, 0.5598], ["Si", 0.5005, 0.8337, 0.5601], ["Si", 0.4998, 0.3329, 0.5604], ["Si", 0.667, 0.6673, 0.56], ["Si", 0.834, 0.0, 0.5599], ["Si", 0.6655, 0.1669, 0.5599], ["Si", 0.8335, 0.5004, 0.5602], ["Si", 0.0002, 0.8341, 0.5609], ["Si", 0.0006, 0.3334, 0.5597], ["C", 0.1667, 0.5, 0.5459], ["C", 0.3333, 0.8333, 0.5459], ["C", 0.1667, 1.0, 0.5459], ["C", 0.3333, 0.3333, 0.5459], ["C", 0.5, 0.6667, 0.5459], ["C", 0.5, 0.1667, 0.5459], ["C", 0.6667, 0.5, 0.5459], ["C", 0.8333, 0.8333, 0.5459], ["C", 0.6667, 1.0, 0.5459], ["C", 0.8333, 0.3333, 0.5459], ["C", 0.0, 0.6667, 0.5459], ["C", 0.0, 0.1667, 0.5459], ["Si", 0.1667, 0.5, 0.5033], ["Si", 0.3333, 0.8333, 0.5033], ["Si", 0.1667, 1.0, 0.5033], ["Si", 0.3333, 0.3333, 0.5033], ["Si", 0.5, 0.6667, 0.5033], ["Si", 0.5, 0.1667, 0.5033], ["Si", 0.6667, 0.5, 0.5033], ["Si", 0.8333, 0.8333, 0.5033], ["Si", 0.6667, 1.0, 0.5033], ["Si", 0.8333, 0.3333, 0.5033], ["Si", 0.0, 0.6667, 0.5033], ["Si", 0.0, 0.1667, 0.5033], ["C", 0.1667, 0.6667, 0.4891], ["C", 0.3333, 0.0, 0.4891], ["C", 0.1667, 0.1667, 0.4891], ["C", 0.3333, 0.5, 0.4891], ["C", 0.5, 0.8333, 0.4891], ["C", 0.5, 0.3333, 0.4891], ["C", 0.6667, 0.6667, 0.4891], ["C", 0.8333, 0.0, 0.4891], ["C", 0.6667, 0.1667, 0.4891], ["C", 0.8333, 0.5, 0.4891], ["C", 0.0, 0.8333, 0.4891], ["C", 0.0, 0.3333, 0.4891], ["Si", 0.1667, 0.6667, 0.4466], ["Si", 0.3333, 0.0, 0.4466], ["Si", 0.1667, 0.1667, 0.4466], ["Si", 0.3333, 0.5, 0.4466], ["Si", 0.5, 0.8333, 0.4466], ["Si", 0.5, 0.3333, 0.4466], ["Si", 0.6667, 0.6667, 0.4466], ["Si", 0.8333, 0.0, 0.4466], ["Si", 0.6667, 0.1667, 0.4466], ["Si", 0.8333, 0.5, 0.4466], ["Si", 0.0, 0.8333, 0.4466], ["Si", 0.0, 0.3333, 0.4466], ["C", 1.0, 0.5, 0.4326], ["C", 0.1667, 0.8333, 0.4326], ["C", 0.0, 0.0, 0.4326], ["C", 0.1667, 0.3333, 0.4326], ["C", 0.3333, 0.6667, 0.4326], ["C", 0.3333, 0.1667, 0.4326], ["C", 0.5, 0.5, 0.4326], ["C", 0.6667, 0.8333, 0.4326], ["C", 0.5, 1.0, 0.4326], ["C", 0.6667, 0.3333, 0.4326], ["C", 0.8333, 0.6667, 0.4326], ["C", 0.8333, 0.1667, 0.4326], ["Si", 1.0, 0.5, 0.39], ["Si", 0.1667, 0.8333, 0.39], ["Si", 0.0, 0.0, 0.39], ["Si", 0.1667, 0.3333, 0.39], ["Si", 0.3333, 0.6667, 0.39], ["Si", 0.3333, 0.1667, 0.39], ["Si", 0.5, 0.5, 0.39], ["Si", 0.6667, 0.8333, 0.39], ["Si", 0.5, 1.0, 0.39], ["Si", 0.6667, 0.3333, 0.39], ["Si", 0.8333, 0.6667, 0.39], ["Si", 0.8333, 0.1667, 0.39], ["C", 0.1667, 0.6667, 0.3758], ["C", 0.3333, 0.0, 0.3758], ["C", 0.1667, 0.1667, 0.3758], ["C", 0.3333, 0.5, 0.3758], ["C", 0.5, 0.8333, 0.3758], ["C", 0.5, 0.3333, 0.3758], ["C", 0.6667, 0.6667, 0.3758], ["C", 0.8333, 0.0, 0.3758], ["C", 0.6667, 0.1667, 0.3758], ["C", 0.8333, 0.5, 0.3758], ["C", 0.0, 0.8333, 0.3758], ["C", 0.0, 0.3333, 0.3758], ["H", 0.1667, 0.6667, 0.3517], ["H", 0.3333, 0.0, 0.3517], ["H", 0.1667, 0.1667, 0.3517], ["H", 0.3333, 0.5, 0.3517], ["H", 0.5, 0.8333, 0.3517], ["H", 0.5, 0.3333, 0.3517], ["H", 0.6667, 0.6667, 0.3517], ["H", 0.8333, 0.0, 0.3517], ["H", 0.6667, 0.1667, 0.3517], ["H", 0.8333, 0.5, 0.3517], ["H", 0.0, 0.8333, 0.3517], ["H", 0.0, 0.3333, 0.3517], ["Si", 0.9965, 0.5026, 0.0003], ["Si", 0.1657, 0.836, 0.9983], ["Si", 0.0017, 0.0006, 0.9995], ["Si", 0.1585, 0.3292, 0.9994], ["Si", 0.333, 0.666, 0.9984], ["Si", 0.3335, 0.1672, 0.0017], ["Si", 0.4972, 0.5023, 0.0013], ["Si", 0.6664, 0.8405, 0.9993], ["Si", 0.5004, 0.0055, 0.9989], ["Si", 0.6652, 0.3376, 0.002], ["Si", 0.8294, 0.6705, 0.9992], ["Si", 0.832, 0.1737, 0.9998], ["C", 0.1668, 0.6693, 0.0125], ["C", 0.3335, 0.0002, 0.0143], ["C", 0.1653, 0.1658, 0.0142], ["C", 0.3285, 0.4981, 0.0142], ["C", 0.4986, 0.837, 0.0126], ["C", 0.4982, 0.3356, 0.015], ["C", 0.6637, 0.6715, 0.014], ["C", 0.8355, 0.0054, 0.013], ["C", 0.6653, 0.1694, 0.0145], ["C", 0.8309, 0.5046, 0.0145], ["C", 0.9984, 0.8336, 0.0137], ["C", 0.9968, 0.3356, 0.0145], ["Si", 0.1669, 0.6673, 0.0558], ["Si", 0.3334, 0.9994, 0.0566], ["Si", 0.1662, 0.1663, 0.0567], ["Si", 0.3322, 0.4996, 0.0565], ["Si", 0.4995, 0.8338, 0.056], ["Si", 0.4995, 0.3337, 0.0573], ["Si", 0.6663, 0.668, 0.0565], ["Si", 0.834, 0.001, 0.0562], ["Si", 0.6665, 0.1669, 0.0568], ["Si", 0.8331, 0.5012, 0.0568], ["Si", 0.9998, 0.8333, 0.0563], ["Si", 0.9995, 0.3337, 0.0567], ["C", 0.1667, 0.5, 0.0707], ["C", 0.3333, 0.8333, 0.0707], ["C", 0.1667, 1.0, 0.0707], ["C", 0.3333, 0.3333, 0.0707], ["C", 0.5, 0.6667, 0.0707], ["C", 0.5, 0.1667, 0.0707], ["C", 0.6667, 0.5, 0.0707], ["C", 0.8333, 0.8333, 0.0707], ["C", 0.6667, 1.0, 0.0707], ["C", 0.8333, 0.3333, 0.0707], ["C", 0.0, 0.6667, 0.0707], ["C", 0.0, 0.1667, 0.0707], ["Si", 0.1667, 0.5, 0.1133], ["Si", 0.3333, 0.8333, 0.1133], ["Si", 0.1667, 1.0, 0.1133], ["Si", 0.3333, 0.3333, 0.1133], ["Si", 0.5, 0.6667, 0.1133], ["Si", 0.5, 0.1667, 0.1133], ["Si", 0.6667, 0.5, 0.1133], ["Si", 0.8333, 0.8333, 0.1133], ["Si", 0.6667, 1.0, 0.1133], ["Si", 0.8333, 0.3333, 0.1133], ["Si", 0.0, 0.6667, 0.1133], ["Si", 0.0, 0.1667, 0.1133], ["C", 0.1667, 0.6667, 0.1275], ["C", 0.3333, 0.0, 0.1275], ["C", 0.1667, 0.1667, 0.1275], ["C", 0.3333, 0.5, 0.1275], ["C", 0.5, 0.8333, 0.1275], ["C", 0.5, 0.3333, 0.1275], ["C", 0.6667, 0.6667, 0.1275], ["C", 0.8333, 0.0, 0.1275], ["C", 0.6667, 0.1667, 0.1275], ["C", 0.8333, 0.5, 0.1275], ["C", 0.0, 0.8333, 0.1275], ["C", 0.0, 0.3333, 0.1275], ["Si", 0.1667, 0.6667, 0.17], ["Si", 0.3333, 0.0, 0.17], ["Si", 0.1667, 0.1667, 0.17], ["Si", 0.3333, 0.5, 0.17], ["Si", 0.5, 0.8333, 0.17], ["Si", 0.5, 0.3333, 0.17], ["Si", 0.6667, 0.6667, 0.17], ["Si", 0.8333, 0.0, 0.17], ["Si", 0.6667, 0.1667, 0.17], ["Si", 0.8333, 0.5, 0.17], ["Si", 0.0, 0.8333, 0.17], ["Si", 0.0, 0.3333, 0.17], ["C", 1.0, 0.5, 0.184], ["C", 0.1667, 0.8333, 0.184], ["C", 0.0, 0.0, 0.184], ["C", 0.1667, 0.3333, 0.184], ["C", 0.3333, 0.6667, 0.184], ["C", 0.3333, 0.1667, 0.184], ["C", 0.5, 0.5, 0.184], ["C", 0.6667, 0.8333, 0.184], ["C", 0.5, 1.0, 0.184], ["C", 0.6667, 0.3333, 0.184], ["C", 0.8333, 0.6667, 0.184], ["C", 0.8333, 0.1667, 0.184], ["Si", 1.0, 0.5, 0.2266], ["Si", 0.1667, 0.8333, 0.2266], ["Si", 0.0, 0.0, 0.2266], ["Si", 0.1667, 0.3333, 0.2266], ["Si", 0.3333, 0.6667, 0.2266], ["Si", 0.3333, 0.1667, 0.2266], ["Si", 0.5, 0.5, 0.2266], ["Si", 0.6667, 0.8333, 0.2266], ["Si", 0.5, 1.0, 0.2266], ["Si", 0.6667, 0.3333, 0.2266], ["Si", 0.8333, 0.6667, 0.2266], ["Si", 0.8333, 0.1667, 0.2266], ["C", 0.1667, 0.6667, 0.2408], ["C", 0.3333, 0.0, 0.2408], ["C", 0.1667, 0.1667, 0.2408], ["C", 0.3333, 0.5, 0.2408], ["C", 0.5, 0.8333, 0.2408], ["C", 0.5, 0.3333, 0.2408], ["C", 0.6667, 0.6667, 0.2408], ["C", 0.8333, 0.0, 0.2408], ["C", 0.6667, 0.1667, 0.2408], ["C", 0.8333, 0.5, 0.2408], ["C", 0.0, 0.8333, 0.2408], ["C", 0.0, 0.3333, 0.2408], ["H", 0.1667, 0.6667, 0.2649], ["H", 0.3333, 0.0, 0.2649], ["H", 0.1667, 0.1667, 0.2649], ["H", 0.3333, 0.5, 0.2649], ["H", 0.5, 0.8333, 0.2649], ["H", 0.5, 0.3333, 0.2649], ["H", 0.6667, 0.6667, 0.2649], ["H", 0.8333, 0.0, 0.2649], ["H", 0.6667, 0.1667, 0.2649], ["H", 0.8333, 0.5, 0.2649], ["H", 0.0, 0.8333, 0.2649], ["H", 0.0, 0.3333, 0.2649], ["O", 0.8163, 0.1683, 0.6506], ["Ti", 0.9404, 0.5034, 0.7716], ["O", 0.7245, 0.1812, 0.7001], ["O", 0.9871, 0.4709, 0.6531], ["O", 0.6423, 0.1897, 0.9157], ["N", 0.504, 0.3463, 0.9178], ["O", 0.9851, 0.2672, 0.6955], ["Al", 0.5027, 0.1908, 0.9419], ["O", 0.5326, 0.3806, 0.7127], ["Ti", 0.689, 0.5005, 0.6823], ["N", 0.0024, 0.0146, 0.6582], ["N", 0.8045, 0.6761, 0.9611], ["Al", 0.3149, 0.4789, 0.9495], ["O", 0.3428, 0.4971, 0.9109], ["N", 0.1501, 0.3211, 0.9613], ["N", 0.5945, 0.7111, 0.756], ["O", 0.7299, 0.9529, 0.7027], ["Al", 0.6461, 0.5193, 0.9375], ["O", 0.6001, 0.5254, 0.8143], ["Ti", 0.2546, 0.5171, 0.8567], ["Ti", 0.7964, 0.9821, 0.8224], ["O", 0.2827, 0.3397, 0.8584], ["O", 0.3097, 0.1474, 0.6534], ["Al", 0.6407, 0.333, 0.8896], ["O", 0.557, 0.168, 0.7496], ["Al", 0.0016, 0.2238, 0.9337], ["Ti", 0.3378, 0.2641, 0.8959], ["O", 0.7715, 0.4122, 0.7919], ["Ti", 0.1781, 0.1913, 0.8313], ["O", 0.9422, 0.8793, 0.9045], ["O", 0.59, 0.838, 0.8226], ["Al", 0.6536, 0.3969, 0.8222], ["O", 0.7067, 0.6633, 0.7035], ["O", 0.3429, 0.6488, 0.9621], ["O", 0.3574, 0.4317, 0.7591], ["O", 0.4786, 0.2486, 0.8649], ["O", 0.3002, 0.5918, 0.8193], ["O", 0.1003, 0.185, 0.9038], ["O", 0.5614, 0.2058, 0.8109], ["O", 0.3382, 0.1534, 0.9645], ["Ti", 0.8409, 0.8563, 0.6873], ["Ti", 0.4333, 0.1745, 0.7252], ["Al", 0.2381, 0.9839, 0.7857], ["O", 0.6546, 0.337, 0.9648], ["O", 0.5064, 0.9859, 0.6542], ["O", 0.7772, 0.479, 0.9144], ["Ti", 0.8819, 0.8177, 0.7611], ["O", 0.3769, 0.5434, 0.7053], ["Al", 0.4895, 0.6784, 0.9075], ["O", 0.2765, 0.0792, 0.9108], ["O", 0.8253, 0.1855, 0.9622], ["O", 0.862, 0.3154, 0.7539], ["O", 0.761, 0.4088, 0.8555], ["O", 0.812, 0.6608, 0.6538], ["Al", 0.1831, 0.3897, 0.7695], ["Ti", 0.9775, 0.4839, 0.8503], ["O", 0.1839, 0.1476, 0.7035], ["O", 0.8364, 0.0441, 0.9207], ["Ti", 0.8117, 0.8235, 0.938], ["Al", 0.213, 0.6696, 0.7989], ["O", 0.1875, 0.8519, 0.6543], ["Al", 0.6061, 0.8685, 0.7352], ["O", 0.4898, 0.4975, 0.9641], ["O", 0.6791, 0.3524, 0.6541], ["O", 0.3032, 0.1241, 0.7562], ["O", 0.0258, 0.5869, 0.8126], ["O", 0.2705, 0.079, 0.8218], ["O", 0.5189, 0.0313, 0.9611], ["Al", 0.1754, 0.0053, 0.9442], ["O", 0.9938, 0.0569, 0.8439], ["Ti", 0.6067, 0.6919, 0.7993], ["O", 0.6468, 0.6714, 0.9168], ["Ti", 0.6951, 0.1962, 0.7792], ["O", 0.5005, 0.5045, 0.6531], ["N", 0.0589, 0.9413, 0.7738], ["O", 0.4621, 0.8471, 0.7123], ["Ti", 0.8565, 0.1479, 0.728], ["N", 0.8021, 0.8319, 0.7995], ["O", 0.0121, 0.9955, 0.9616], ["Al", 0.352, 0.5184, 0.6676], ["O", 0.1392, 0.5308, 0.7693], ["O", 0.336, 0.6664, 0.6537], ["O", 0.1458, 0.6024, 0.8697], ["O", 0.8473, 0.493, 0.6983], ["O", 0.9329, 0.6494, 0.7501], ["Ti", 0.3223, 0.8266, 0.6879], ["O", 0.3274, 0.0035, 0.7014], ["Al", 0.6597, 0.0179, 0.9358], ["Ti", 0.5479, 0.8805, 0.8637], ["O", 0.5474, 0.8702, 0.9089], ["O", 0.1648, 0.6937, 0.7063], ["O", 0.044, 0.3678, 0.8449], ["O", 0.1654, 0.278, 0.8005], ["O", 0.6958, 0.0358, 0.7552], ["Al", 0.9917, 0.6688, 0.7102], ["O", 0.2801, 0.8485, 0.7903], ["O", 0.0516, 0.2342, 0.7494], ["O", 0.4513, 0.9688, 0.8547], ["O", 0.1693, 0.8561, 0.962], ["N", 0.9123, 0.9643, 0.7304], ["Ti", 0.9386, 0.0281, 0.887], ["O", 0.4451, 0.6781, 0.8689], ["O", 0.7533, 0.9806, 0.8648], ["O", 0.0086, 0.8336, 0.6974], ["O", 0.6791, 0.8701, 0.9621], ["O", 0.783, 0.1329, 0.8076], ["O", 0.6876, 0.8605, 0.6536], ["Al", 0.6703, 0.0258, 0.6733], ["Ti", 0.8417, 0.3742, 0.9364], ["Al", 0.4342, 0.1072, 0.839], ["O", 0.1947, 0.3505, 0.6533], ["Al", 0.861, 0.3322, 0.6776], ["O", 0.9736, 0.4946, 0.9641], ["Ti", 0.4927, 0.5313, 0.7319], ["Al", 0.1762, 0.9974, 0.677], ["O", 0.9534, 0.3397, 0.9129], ["Ti", 0.1027, 0.0926, 0.7435], ["Al", 0.0854, 0.1976, 0.6778]]}, "structure_after_r2scan": {"lattice_angstrom": [[9.228, 5.328, 0.0], [-9.228, 5.328, 0.0], [0.0, 0.0, 44.444]], "sites_fractional": [["Si", 0.999, 0.4948, 0.6172], ["Si", 0.1725, 0.8343, 0.6169], ["Si", 0.9994, 0.0004, 0.6187], ["Si", 0.17, 0.3324, 0.6152], ["Si", 0.3352, 0.6688, 0.6158], ["Si", 0.3312, 0.1619, 0.6175], ["Si", 0.5042, 0.4994, 0.6161], ["Si", 0.6693, 0.8341, 0.6172], ["Si", 0.501, 0.998, 0.6164], ["Si", 0.6689, 0.3334, 0.6167], ["Si", 0.8327, 0.665, 0.6171], ["Si", 0.8307, 0.1631, 0.6147], ["C", 0.1662, 0.6645, 0.6033], ["C", 0.3361, 0.9994, 0.6021], ["C", 0.1664, 0.165, 0.6025], ["C", 0.336, 0.501, 0.6026], ["C", 0.5019, 0.8325, 0.6022], ["C", 0.5003, 0.3309, 0.6034], ["C", 0.6681, 0.6672, 0.6026], ["C", 0.8343, 0.9985, 0.6022], ["C", 0.6655, 0.1665, 0.602], ["C", 0.8347, 0.5001, 0.6026], ["C", 0.002, 0.8332, 0.6044], ["C", 0.0014, 0.3303, 0.6023], ["Si", 0.1662, 0.6664, 0.5603], ["Si", 0.3341, 0.0001, 0.56], ["Si", 0.1659, 0.1658, 0.5602], ["Si", 0.334, 0.5003, 0.5598], ["Si", 0.5004, 0.8332, 0.56], ["Si", 0.5, 0.3325, 0.5604], ["Si", 0.6669, 0.667, 0.5601], ["Si", 0.8338, 0.9995, 0.56], ["Si", 0.6657, 0.1666, 0.5598], ["Si", 0.8336, 0.5002, 0.5602], ["Si", 0.0003, 0.8334, 0.5608], ["Si", 0.0002, 0.3324, 0.5599], ["C", 0.1667, 0.5, 0.5459], ["C", 0.3333, 0.8333, 0.5459], ["C", 0.1667, 1.0, 0.5459], ["C", 0.3333, 0.3333, 0.5459], ["C", 0.5, 0.6667, 0.5459], ["C", 0.5, 0.1667, 0.5459], ["C", 0.6667, 0.5, 0.5459], ["C", 0.8333, 0.8333, 0.5459], ["C", 0.6667, 1.0, 0.5459], ["C", 0.8333, 0.3333, 0.5459], ["C", 0.0, 0.6667, 0.5459], ["C", 0.0, 0.1667, 0.5459], ["Si", 0.1667, 0.5, 0.5033], ["Si", 0.3333, 0.8333, 0.5033], ["Si", 0.1667, 1.0, 0.5033], ["Si", 0.3333, 0.3333, 0.5033], ["Si", 0.5, 0.6667, 0.5033], ["Si", 0.5, 0.1667, 0.5033], ["Si", 0.6667, 0.5, 0.5033], ["Si", 0.8333, 0.8333, 0.5033], ["Si", 0.6667, 1.0, 0.5033], ["Si", 0.8333, 0.3333, 0.5033], ["Si", 0.0, 0.6667, 0.5033], ["Si", 0.0, 0.1667, 0.5033], ["C", 0.1667, 0.6667, 0.4891], ["C", 0.3333, 0.0, 0.4891], ["C", 0.1667, 0.1667, 0.4891], ["C", 0.3333, 0.5, 0.4891], ["C", 0.5, 0.8333, 0.4891], ["C", 0.5, 0.3333, 0.4891], ["C", 0.6667, 0.6667, 0.4891], ["C", 0.8333, 0.0, 0.4891], ["C", 0.6667, 0.1667, 0.4891], ["C", 0.8333, 0.5, 0.4891], ["C", 0.0, 0.8333, 0.4891], ["C", 0.0, 0.3333, 0.4891], ["Si", 0.1667, 0.6667, 0.4466], ["Si", 0.3333, 0.0, 0.4466], ["Si", 0.1667, 0.1667, 0.4466], ["Si", 0.3333, 0.5, 0.4466], ["Si", 0.5, 0.8333, 0.4466], ["Si", 0.5, 0.3333, 0.4466], ["Si", 0.6667, 0.6667, 0.4466], ["Si", 0.8333, 0.0, 0.4466], ["Si", 0.6667, 0.1667, 0.4466], ["Si", 0.8333, 0.5, 0.4466], ["Si", 0.0, 0.8333, 0.4466], ["Si", 0.0, 0.3333, 0.4466], ["C", 1.0, 0.5, 0.4326], ["C", 0.1667, 0.8333, 0.4326], ["C", 0.0, 0.0, 0.4326], ["C", 0.1667, 0.3333, 0.4326], ["C", 0.3333, 0.6667, 0.4326], ["C", 0.3333, 0.1667, 0.4326], ["C", 0.5, 0.5, 0.4326], ["C", 0.6667, 0.8333, 0.4326], ["C", 0.5, 1.0, 0.4326], ["C", 0.6667, 0.3333, 0.4326], ["C", 0.8333, 0.6667, 0.4326], ["C", 0.8333, 0.1667, 0.4326], ["Si", 1.0, 0.5, 0.39], ["Si", 0.1667, 0.8333, 0.39], ["Si", 0.0, 0.0, 0.39], ["Si", 0.1667, 0.3333, 0.39], ["Si", 0.3333, 0.6667, 0.39], ["Si", 0.3333, 0.1667, 0.39], ["Si", 0.5, 0.5, 0.39], ["Si", 0.6667, 0.8333, 0.39], ["Si", 0.5, 1.0, 0.39], ["Si", 0.6667, 0.3333, 0.39], ["Si", 0.8333, 0.6667, 0.39], ["Si", 0.8333, 0.1667, 0.39], ["C", 0.1667, 0.6667, 0.3758], ["C", 0.3333, 0.0, 0.3758], ["C", 0.1667, 0.1667, 0.3758], ["C", 0.3333, 0.5, 0.3758], ["C", 0.5, 0.8333, 0.3758], ["C", 0.5, 0.3333, 0.3758], ["C", 0.6667, 0.6667, 0.3758], ["C", 0.8333, 0.0, 0.3758], ["C", 0.6667, 0.1667, 0.3758], ["C", 0.8333, 0.5, 0.3758], ["C", 0.0, 0.8333, 0.3758], ["C", 0.0, 0.3333, 0.3758], ["H", 0.1667, 0.6667, 0.3517], ["H", 0.3333, 0.0, 0.3517], ["H", 0.1667, 0.1667, 0.3517], ["H", 0.3333, 0.5, 0.3517], ["H", 0.5, 0.8333, 0.3517], ["H", 0.5, 0.3333, 0.3517], ["H", 0.6667, 0.6667, 0.3517], ["H", 0.8333, 0.0, 0.3517], ["H", 0.6667, 0.1667, 0.3517], ["H", 0.8333, 0.5, 0.3517], ["H", 0.0, 0.8333, 0.3517], ["H", 0.0, 0.3333, 0.3517], ["Si", 0.997, 0.5011, 0.0004], ["Si", 0.1662, 0.8341, 0.9987], ["Si", 0.0018, 0.9987, 0.9997], ["Si", 0.1586, 0.3274, 0.9993], ["Si", 0.3333, 0.6643, 0.9983], ["Si", 0.3338, 0.1654, 0.0017], ["Si", 0.4972, 0.5003, 0.0013], ["Si", 0.6666, 0.8385, 0.9994], ["Si", 0.5005, 0.0034, 0.9992], ["Si", 0.6656, 0.336, 0.0023], ["Si", 0.8295, 0.6685, 0.9994], ["Si", 0.8321, 0.1718, 0.9999], ["C", 0.1672, 0.6677, 0.0125], ["C", 0.3338, 0.9989, 0.0144], ["C", 0.1658, 0.1646, 0.0141], ["C", 0.3289, 0.4967, 0.0141], ["C", 0.4987, 0.8352, 0.0126], ["C", 0.4985, 0.3341, 0.015], ["C", 0.6636, 0.6697, 0.014], ["C", 0.8357, 0.0039, 0.013], ["C", 0.6655, 0.1679, 0.0145], ["C", 0.8315, 0.503, 0.0146], ["C", 0.9986, 0.8321, 0.0138], ["C", 0.9973, 0.3343, 0.0144], ["Si", 0.167, 0.667, 0.0559], ["Si", 0.3335, 0.9992, 0.0566], ["Si", 0.1663, 0.166, 0.0566], ["Si", 0.3321, 0.4991, 0.0564], ["Si", 0.4994, 0.8335, 0.056], ["Si", 0.4994, 0.3333, 0.0572], ["Si", 0.6661, 0.6675, 0.0565], ["Si", 0.8342, 0.0008, 0.0562], ["Si", 0.6665, 0.1666, 0.0568], ["Si", 0.8331, 0.5009, 0.0568], ["Si", 0.9997, 0.8328, 0.0563], ["Si", 0.9995, 0.3334, 0.0566], ["C", 0.1667, 0.5, 0.0707], ["C", 0.3333, 0.8333, 0.0707], ["C", 0.1667, 1.0, 0.0707], ["C", 0.3333, 0.3333, 0.0707], ["C", 0.5, 0.6667, 0.0707], ["C", 0.5, 0.1667, 0.0707], ["C", 0.6667, 0.5, 0.0707], ["C", 0.8333, 0.8333, 0.0707], ["C", 0.6667, 1.0, 0.0707], ["C", 0.8333, 0.3333, 0.0707], ["C", 0.0, 0.6667, 0.0707], ["C", 0.0, 0.1667, 0.0707], ["Si", 0.1667, 0.5, 0.1133], ["Si", 0.3333, 0.8333, 0.1133], ["Si", 0.1667, 1.0, 0.1133], ["Si", 0.3333, 0.3333, 0.1133], ["Si", 0.5, 0.6667, 0.1133], ["Si", 0.5, 0.1667, 0.1133], ["Si", 0.6667, 0.5, 0.1133], ["Si", 0.8333, 0.8333, 0.1133], ["Si", 0.6667, 1.0, 0.1133], ["Si", 0.8333, 0.3333, 0.1133], ["Si", 0.0, 0.6667, 0.1133], ["Si", 0.0, 0.1667, 0.1133], ["C", 0.1667, 0.6667, 0.1275], ["C", 0.3333, 0.0, 0.1275], ["C", 0.1667, 0.1667, 0.1275], ["C", 0.3333, 0.5, 0.1275], ["C", 0.5, 0.8333, 0.1275], ["C", 0.5, 0.3333, 0.1275], ["C", 0.6667, 0.6667, 0.1275], ["C", 0.8333, 0.0, 0.1275], ["C", 0.6667, 0.1667, 0.1275], ["C", 0.8333, 0.5, 0.1275], ["C", 0.0, 0.8333, 0.1275], ["C", 0.0, 0.3333, 0.1275], ["Si", 0.1667, 0.6667, 0.17], ["Si", 0.3333, 0.0, 0.17], ["Si", 0.1667, 0.1667, 0.17], ["Si", 0.3333, 0.5, 0.17], ["Si", 0.5, 0.8333, 0.17], ["Si", 0.5, 0.3333, 0.17], ["Si", 0.6667, 0.6667, 0.17], ["Si", 0.8333, 0.0, 0.17], ["Si", 0.6667, 0.1667, 0.17], ["Si", 0.8333, 0.5, 0.17], ["Si", 0.0, 0.8333, 0.17], ["Si", 0.0, 0.3333, 0.17], ["C", 1.0, 0.5, 0.184], ["C", 0.1667, 0.8333, 0.184], ["C", 0.0, 0.0, 0.184], ["C", 0.1667, 0.3333, 0.184], ["C", 0.3333, 0.6667, 0.184], ["C", 0.3333, 0.1667, 0.184], ["C", 0.5, 0.5, 0.184], ["C", 0.6667, 0.8333, 0.184], ["C", 0.5, 1.0, 0.184], ["C", 0.6667, 0.3333, 0.184], ["C", 0.8333, 0.6667, 0.184], ["C", 0.8333, 0.1667, 0.184], ["Si", 1.0, 0.5, 0.2266], ["Si", 0.1667, 0.8333, 0.2266], ["Si", 0.0, 0.0, 0.2266], ["Si", 0.1667, 0.3333, 0.2266], ["Si", 0.3333, 0.6667, 0.2266], ["Si", 0.3333, 0.1667, 0.2266], ["Si", 0.5, 0.5, 0.2266], ["Si", 0.6667, 0.8333, 0.2266], ["Si", 0.5, 1.0, 0.2266], ["Si", 0.6667, 0.3333, 0.2266], ["Si", 0.8333, 0.6667, 0.2266], ["Si", 0.8333, 0.1667, 0.2266], ["C", 0.1667, 0.6667, 0.2408], ["C", 0.3333, 0.0, 0.2408], ["C", 0.1667, 0.1667, 0.2408], ["C", 0.3333, 0.5, 0.2408], ["C", 0.5, 0.8333, 0.2408], ["C", 0.5, 0.3333, 0.2408], ["C", 0.6667, 0.6667, 0.2408], ["C", 0.8333, 0.0, 0.2408], ["C", 0.6667, 0.1667, 0.2408], ["C", 0.8333, 0.5, 0.2408], ["C", 0.0, 0.8333, 0.2408], ["C", 0.0, 0.3333, 0.2408], ["H", 0.1667, 0.6667, 0.2649], ["H", 0.3333, 0.0, 0.2649], ["H", 0.1667, 0.1667, 0.2649], ["H", 0.3333, 0.5, 0.2649], ["H", 0.5, 0.8333, 0.2649], ["H", 0.5, 0.3333, 0.2649], ["H", 0.6667, 0.6667, 0.2649], ["H", 0.8333, 0.0, 0.2649], ["H", 0.6667, 0.1667, 0.2649], ["H", 0.8333, 0.5, 0.2649], ["H", 0.0, 0.8333, 0.2649], ["H", 0.0, 0.3333, 0.2649], ["O", 0.8099, 0.1573, 0.6514], ["Ti", 0.9531, 0.4949, 0.7727], ["O", 0.7218, 0.1795, 0.7002], ["O", 0.987, 0.4689, 0.653], ["O", 0.6449, 0.1847, 0.9162], ["N", 0.5042, 0.3392, 0.9181], ["O", 0.9866, 0.2663, 0.695], ["Al", 0.5066, 0.1868, 0.9426], ["O", 0.5325, 0.3701, 0.7119], ["Ti", 0.6888, 0.4964, 0.6822], ["N", 0.0036, 0.0067, 0.658], ["N", 0.8053, 0.6721, 0.9611], ["Al", 0.3149, 0.4766, 0.9492], ["O", 0.3433, 0.495, 0.9105], ["N", 0.151, 0.3191, 0.9612], ["N", 0.5778, 0.6992, 0.7559], ["O", 0.7703, 0.9659, 0.7033], ["Al", 0.6464, 0.5136, 0.9379], ["O", 0.601, 0.5141, 0.813], ["Ti", 0.2601, 0.5064, 0.8576], ["Ti", 0.7995, 0.9697, 0.8221], ["O", 0.2832, 0.325, 0.8579], ["O", 0.311, 0.1437, 0.6532], ["Al", 0.6448, 0.3281, 0.8897], ["O", 0.562, 0.1648, 0.7506], ["Al", 0.0041, 0.2211, 0.9335], ["Ti", 0.3393, 0.2536, 0.8958], ["O", 0.7815, 0.4066, 0.7927], ["Ti", 0.1813, 0.1776, 0.8301], ["O", 0.9402, 0.8737, 0.9043], ["O", 0.5912, 0.8318, 0.8224], ["Al", 0.6618, 0.3927, 0.8222], ["O", 0.6973, 0.6527, 0.7031], ["O", 0.343, 0.646, 0.9621], ["O", 0.3539, 0.4053, 0.7574], ["O", 0.4832, 0.2407, 0.8657], ["O", 0.3097, 0.581, 0.8203], ["O", 0.1018, 0.1821, 0.9036], ["O", 0.5722, 0.2, 0.812], ["O", 0.3391, 0.1499, 0.9644], ["Ti", 0.8513, 0.8414, 0.6876], ["Ti", 0.4383, 0.1669, 0.7251], ["Al", 0.2476, 0.9728, 0.7861], ["O", 0.6556, 0.3362, 0.9649], ["O", 0.5076, 0.9833, 0.6534], ["O", 0.7771, 0.4738, 0.9146], ["Ti", 0.9006, 0.7931, 0.7661], ["O", 0.3695, 0.5333, 0.7053], ["Al", 0.4922, 0.6755, 0.9077], ["O", 0.271, 0.07, 0.9104], ["O", 0.8255, 0.1831, 0.9622], ["O", 0.8672, 0.3124, 0.7539], ["O", 0.7665, 0.4043, 0.856], ["O", 0.8117, 0.6581, 0.6541], ["Al", 0.1796, 0.3645, 0.7673], ["Ti", 0.9858, 0.4781, 0.8512], ["O", 0.1732, 0.1288, 0.7037], ["O", 0.8388, 0.0425, 0.9206], ["Ti", 0.8109, 0.818, 0.9382], ["Al", 0.2247, 0.6567, 0.7987], ["O", 0.1991, 0.8494, 0.6536], ["Al", 0.6261, 0.8666, 0.7334], ["O", 0.489, 0.4935, 0.9639], ["O", 0.6854, 0.3458, 0.6542], ["O", 0.2996, 0.1006, 0.7548], ["O", 0.0382, 0.5791, 0.8128], ["O", 0.2826, 0.0727, 0.8214], ["O", 0.52, 0.0284, 0.9614], ["Al", 0.1765, 0.0009, 0.9447], ["O", 0.998, 0.0458, 0.8438], ["Ti", 0.6001, 0.6802, 0.799], ["O", 0.6481, 0.6658, 0.9167], ["Ti", 0.6991, 0.1887, 0.7804], ["O", 0.5001, 0.4998, 0.6534], ["N", 0.0659, 0.9383, 0.7792], ["O", 0.5064, 0.8663, 0.7043], ["Ti", 0.8528, 0.1656, 0.7263], ["N", 0.7955, 0.8152, 0.8001], ["O", 0.0126, 0.992, 0.9616], ["Al", 0.3502, 0.5131, 0.6673], ["O", 0.1456, 0.5128, 0.7696], ["O", 0.3378, 0.6637, 0.6535], ["O", 0.1546, 0.5959, 0.8699], ["O", 0.8491, 0.4903, 0.6983], ["O", 0.9573, 0.6427, 0.7499], ["Ti", 0.3364, 0.8286, 0.6848], ["O", 0.3364, 0.9995, 0.7004], ["Al", 0.6615, 0.0158, 0.9357], ["Ti", 0.5524, 0.8732, 0.8633], ["O", 0.5509, 0.8662, 0.909], ["O", 0.186, 0.6951, 0.7053], ["O", 0.0485, 0.3595, 0.8458], ["O", 0.1629, 0.2674, 0.8005], ["O", 0.704, 0.0322, 0.7538], ["Al", 0.0072, 0.6594, 0.7089], ["O", 0.2872, 0.835, 0.7896], ["O", 0.0427, 0.2069, 0.7485], ["O", 0.4538, 0.9604, 0.855], ["O", 0.1702, 0.8526, 0.9624], ["N", 0.9155, 0.9037, 0.7328], ["Ti", 0.941, 0.0243, 0.8868], ["O", 0.4522, 0.6721, 0.8688], ["O", 0.7567, 0.9724, 0.8646], ["O", 0.0185, 0.8183, 0.6942], ["O", 0.6817, 0.867, 0.9621], ["O", 0.7898, 0.1237, 0.8067], ["O", 0.6807, 0.8514, 0.6541], ["Al", 0.662, 0.9986, 0.6746], ["Ti", 0.8452, 0.3722, 0.9368], ["Al", 0.4425, 0.1019, 0.8397], ["O", 0.1939, 0.3444, 0.6535], ["Al", 0.8481, 0.3251, 0.6744], ["O", 0.9757, 0.4929, 0.9641], ["Ti", 0.4874, 0.5215, 0.7313], ["Al", 0.1807, 0.9923, 0.6761], ["O", 0.9554, 0.3374, 0.9128], ["Ti", 0.094, 0.0635, 0.7437], ["Al", 0.0831, 0.1895, 0.6778]]}, "definitions": "The barrier for holes is the channel's valence edge less the insulator's, and that for electrons is the insulator's conduction edge less the channel's. By our own rule, the glass's valence edge passes over one filled level for every 20 anions, which in oxides usually puts it 0.2 to 0.7 eV under the highest, and with nitrogen can put it further. Its conduction edge passes over up to as many empty levels that are spread over fewer than ten atoms.", "run_times": ["r²SCAN and HSE06 on the channel's crystal (8 atoms): 8 s on 16 vCPUs (Intel Xeon).", "melt, quench and vibrations of the glass with PET-MAD, 6 runs (112 atoms): 2,227 to 2,305 s each on 4 vCPUs (AMD EPYC).", "r²SCAN relaxation of the glass in the DFT code, 6 runs (112 atoms): 220 to 938 s each on 16 vCPUs (AMD EPYC).", "levels of the glass in the DFT code, once with HSE06 and twice with dielectric-dependent PBE0, 6 runs (112 atoms): 280 to 652 s each on 16 vCPUs (AMD EPYC).", "melt and quench of the insulator on the channel with PET-MAD, 10 runs (286 atoms): 1,149 to 1,567 s each on 16 vCPUs (AMD EPYC).", "r²SCAN relaxation of the stack in the DFT code, 10 runs (382 atoms): 192 to 614 s each on 16 vCPUs (Intel Xeon)."]}